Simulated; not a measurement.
{"fragment": "SiOCH(CH3)2", "formula": "SiC3H7O", "face": "C54-TiSi₂(111)", "about": "Part of a network of reactions for the thermal atomic layer deposition of TiSi2 on itself. The slab was cut from the crystal at rev-vdW-DF2's lattice (a = 4.805, b = 8.267, c = 8.541 Å), and is 6.9 Å thick, with its lowest 42% of atoms held and Si outermost. In rev-vdW-DF2 it had the lowest surface energy of 26 endings of 9 low-index faces that aren't polar, each in its smallest cell, at chemical potentials midway between those of the film's equilibria with its two neighbouring solids. In rev-vdW-DF2's tests of this slab with Cl, CO and an adatom, a finer k-mesh than the energies' moved an energy of adsorption by up to 0.01 eV (1.1%), a wider cell (where the site was the same) by 0.006 eV (0.5%), and more held layers by 0.04 eV (3.5%), where the percentages are of those energies' mean size. The film is taken to be this form of the crystal, though it may grow in another, or be amorphous.", "method": "Plane-wave PAW DFT. rev-vdW-DF2 made the structures and vibrations, from starts that learned potentials proposed, and r²SCAN+rVV10, optB88-vdW and RPBE are single points on those structures. optB88-vdW is close kin to rev-vdW-DF2, so their agreement shows little, and RPBE has no dispersion, so it binds large fragments too weakly. A star marks what is adsorbed. Each fragment is alone in its cell on a clean face, where a film that grows is crowded and rough. Energies are electronic, with no zero-point energy unless they say so. The slab is Ti24Si48, with its lowest 30 atoms held, in a cell of 1.36 nm² by 25 Å, with a dipole correction. Its k-mesh is 2×2 shifted for structures and 3×3 for energies, which are extrapolated from a Gaussian smearing of 0.2 eV. Each energy had a search for lower electronic states. rev-vdW-DF2's also tested for a magnet, and the other methods have spin only where it found one. Free molecules and solids were relaxed in rev-vdW-DF2 too, in cells and meshes of their own, and each method has one cutoff for them and the slab. Atoms count as bonded within 1.22 times the sum of their covalent radii plus 0.1 Å, and hollows of different stacking aren't told apart. Wavenumbers are with the slab held still, so by the reduced mass the stretch of a bond to one of its atoms is too low, by up to about half where that atom is much the lighter.", "search": "The learned potential PET-MAD relaxed 112 starts, which were made by docking it at random sites. It then tried 96 changes to the lowest. Another learned potential relaxed 144 more starts. DFT relaxed 5 of the proposed structures.", "known_errors": ["Against 9 binding energies of H, O and small molecules on Ru, Rh and Ir, derived from measurements, the mean absolute error was 0.33 eV (29% of the mean size) in rev-vdW-DF2, 0.49 (43%) in r²SCAN+rVV10, 0.33 (29%) in optB88-vdW and 0.29 (25%) in RPBE. In rev-vdW-DF2, all of them were too strong. RPBE's error is mostly that of NH₃ and two alkanes, which it binds too weakly or not at all. In rev-vdW-DF2, 7 differences between them of over 0.2 eV (0.61 on average) were 25% off, and 100% had the right sign. So rev-vdW-DF2 missed our pass mark (0.2 eV and 25%, with differences under 50% off and 85% right in sign). Trends between faces are barely tested. No measured case had a halogen, a precursor or a large ligand, or was on Mo or a compound.", "A random 75 early fragments were searched again, about three times as hard and from another seed. In rev-vdW-DF2 that found a state over 0.1 eV lower (3% of a mean formation energy) in 6 of them, by at most 0.8 eV. The larger ones among them had had about 50 to 65 starts on PET-MAD, where later ones have 112."], "first_starts_that_became_something_else_on_PET-MAD": {"CH3CH(CH3)O* + Si*": 6}, "formation_energy_eV": {"reaction": "3 CH4(g) + H2O(g) + SiH4(g) → SiOCH(CH3)2* + 5.5 H2(g)", "rev-vdW-DF2": 1.04, "r²SCAN+rVV10": 1.38, "optB88-vdW": 1.1, "RPBE": 2.39, "range": "1.35 eV, 91% of their mean size (0.34 eV without RPBE)", "signs": "agree"}, "in_rev-vdW-DF2": {"bonded": "Si to 3 Si and 2 Ti", "bonds_to_the_slab_Å": {"Si12–Si(s)": [2.37, 2.54, 2.72], "Si12–Ti(s)": [2.6, 2.6]}, "own_bonds_Å": {"C1–C5": 1.52, "C5–C7": 1.52, "C5–O11": 1.45, "O11–Si12": 1.65}, "bader_charge_e": -0.21, "bader_charges_e": {"C1": 0.03, "C5": 0.47, "C7": 0.03, "O11": -1.35, "Si12": 0.61}, "work_function_eV": {"clean": 4.68, "with_it": 4.37}, "d_band_centre_of_the_bonded_atoms_when_clean_eV": 1.08, "largest_move_of_a_slab_atom_Å": 0.69, "wavenumbers_cm-1": "30 38 45 104 128 174 221 231 260 286 347 410 458 702 867 904 917 973 1083 1125 1157 1312 1319 1350 1366 1425 1430 1439 1452 2832 2940 2945 3009 3014 3017 3022", "structure_Å": "C1 0.00 0.00 3.48; H2 -0.93 -0.21 4.04; H3 0.15 -0.81 2.76; H4 0.84 0.00 4.19; C5 -0.10 1.35 2.79; H6 -0.92 1.31 2.05; C7 -0.32 2.51 3.73; H8 -0.36 3.46 3.18; H9 -1.26 2.38 4.28; H10 0.51 2.57 4.46; O11 1.14 1.60 2.07; Si12 1.46 1.19 0.50; Ti(s) 0.62 1.97 -1.83; Ti(s) 3.59 1.17 -0.99; Si(s) -0.23 -0.26 -0.72; Si(s) 2.44 3.49 -0.57; Si(s) 2.38 -0.96 0.12"}, "run_times": ["a search for a fragment's poses with the learned potential PET-MAD (84 atoms): 626 s on 16 vCPUs (AMD EPYC).", "relaxations with a learned potential, and not DFT (84 atoms): 28 s on one shared H100.", "rev-vdW-DF2 relaxation of a slab, 6 runs (72 to 84 atoms): 25 to 792 s each on 16 vCPUs (AMD EPYC, Intel Xeon).", "rev-vdW-DF2 single point on a slab, with a search for lower electronic states, 3 runs (72 to 84 atoms): 14 to 333 s each on 16 vCPUs (AMD EPYC, Intel Xeon).", "r²SCAN+rVV10 single point on a slab, with a search for lower electronic states, 2 runs (72 to 84 atoms): 85 to 139 s each on 16 vCPUs (AMD EPYC).", "optB88-vdW single point on a slab, with a search for lower electronic states, 2 runs (72 to 84 atoms): 27 to 72 s each on 16 vCPUs (AMD EPYC, Intel Xeon).", "RPBE single point on a slab, with a search for lower electronic states, 2 runs (72 to 84 atoms): 19 to 34 s each on 16 vCPUs (AMD EPYC).", "rev-vdW-DF2 force constants of an adsorbate by finite differences in the DFT code, 2 runs (84 atoms): 465 to 579 s each on 16 vCPUs (AMD EPYC)."]}